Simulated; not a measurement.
{"material": "Ba₀.₅Sr₀.₅Hf₀.₇₅Ti₀.₂₅O₃/KNbO₃ on Ba₀.₅Sr₀.₅Hf₀.₇₅Ti₀.₂₅O₃(001)", "family": "junctions of perovskite oxides", "design": {"substrate": "Ba0.5Sr0.5Hf0.75Ti0.25O3", "face": "001", "first": "Ba0.5Sr0.5Hf0.75Ti0.25O3", "second": "KNbO3"}, "junction": "Ba₀.₅Sr₀.₅Hf₀.₇₅Ti₀.₂₅O₃/KNbO₃ on Ba₀.₅Sr₀.₅Hf₀.₇₅Ti₀.₂₅O₃(001)", "structure": "perovskite", "substrate": "Ba₀.₅Sr₀.₅Hf₀.₇₅Ti₀.₂₅O₃", "face": "(001)", "method": {"program": "dft", "version": "0.2.0 for most permittivities and relaxations of superlattices", "settings": "PAW at 520 eV. Each layer is relaxed in r²SCAN as a strained bulk crystal. Its band edges are those of a dielectric-dependent hybrid, which is PBE0 with its share of exact exchange set once to the inverse of the layer's electronic permittivity in r²SCAN. r²SCAN adds the shifts from a finer k-mesh and from spin–orbit coupling. The potentials at the atoms of an r²SCAN superlattice line up the two layers, whose middles are held while the interfaces relax, and the barriers are the mean of its two interfaces'."}, "check_against_measurements": {"summary": "The barrier for holes was compared with five measured junctions (Schafranek et al., 2011; Treske et al., 2015; Baniecki et al., 2017; Kim et al., 2019; Hoffmann et al., 2026), which are too few for a verdict. Two of the five are photoemission values that their authors think 0.3 and 0.4 eV too small, and two more junctions were left out since laboratories disagree. Its mean error was 0.58 eV in a value, more than the measured values' mean size of 0.34 eV, and 0.43 eV in a change between two junctions, which beats predicting no change (0.73 eV) only through one of the five. Two barriers calculated as 1.1 eV were measured as 0.16 and 0.30 eV, and one calculated as −0.54 eV as 0.15 eV. HSE06, which hadn't been chosen beforehand, did better on the same five, with 0.37 eV in a value and 0.16 eV in a change. The barrier for electrons did worse than predicting no change, with a mean error of 1.2 eV on six junctions, whose values were derived from valence offsets and gaps, or from tunnelling fits that their authors call underestimates (Kim et al., 2017 and 2019; Cho et al., 2021). Alloys and the gaps are unchecked.", "properties": {"barrier for holes": {"bar": "missed, with too few cases, an error in a change of 0.43 eV, against a bar of 0.35 and 0.73 for predicting no change, and an error in a value of 0.58 eV, against a bar of 0.17", "least_change_taken_as_resolved": "0.75 eV"}}, "failed": {"barrier for electrons": "an error in a change of 0.83 eV, against a bar of 0.13 and 0.27 for predicting no change"}}, "warnings": "An alloy is one small ordered cell, the interfaces are undoped, and the atoms don't vibrate. Whether a layer could be grown, or would relax its strain, separate or take another structure, is untested. Each bulk layer keeps a centre of inversion, so a ferroelectric is calculated unpolarised. The superlattice's free planes can polarise. In five junctions with a titanate, barring their moves in the plane changed the r²SCAN line-up by up to 0.05 eV. Relaxed in the DFT code's r²SCAN, eleven alloys' lattice constants lay from 0.1% below to 0.8% above the interpolated ones, so an alloy's strains can be out by that much. Two B cations in equal amounts are in rock-salt order, whose gap may be far from a random alloy's. The layers share an AO plane at one interface and a BO₂ plane at the other, and the barriers are the mean of the two. Those planes leave no charge even where the cations' valences differ, so any electron gas is left out.", "definitions": "The barrier for electrons is the second layer's conduction edge less the first's, and that for holes is the first's valence edge less the second's. Of the four methods, the last is the result, and the only one that the check against measurements speaks of. The substrate only sets the lattice in the plane. Strain is positive under tension, against a lattice that in an alloy is interpolated linearly between calculated ones.", "barriers_from_the_first_layer_into_the_second_eV": {"r²SCAN": {"electrons": -0.988, "holes": -0.219}, "HSE06": {"electrons": -1.218, "holes": -0.242}, "dielectric-dependent hybrid": {"electrons": -1.317, "holes": -0.531}, "that hybrid with spin–orbit coupling": {"electrons": -1.347, "holes": -0.532}}, "calculated_alignment": "straddling (type I)", "layers": [{"material": "Ba₀.₅Sr₀.₅Hf₀.₇₅Ti₀.₂₅O₃", "is_an_ordered_model_of_an_alloy": true, "strains_along_the_cell_vectors_in_the_plane_percent": [0.0, 0.0], "principal_strains_in_the_plane_percent": [0.0, 0.0], "strain_along_the_growth_percent": 0.41, "mean_bonds_A": {"Hf–O": 2.078, "Ti–O": 1.992}, "mean_B_O_B_angles_degrees": {"in the plane": 168.5, "across the plane": 171.4}, "electronic_permittivity_r2scan": 4.55, "share_of_exact_exchange": 0.22, "orbitals_of_the_edges_r2scan": {"valence": {"O 2p": 0.997}, "conduction": {"O 2p": 0.02, "Hf 5d": 0.221, "Ti 3d": 0.755}}, "gap_eV": {"r²SCAN": 3.014, "HSE06": 4.131, "dielectric-dependent hybrid": 4.6, "that hybrid with spin–orbit coupling": 4.596}, "structure_before_relaxing_A": {"symbols": ["O", "O", "O", "O", "O", "O", "O", "O", "O", "O", "O", "O", "Hf", "Hf", "Hf", "Ti", "Ba", "Sr", "Ba", "Sr"], "cell": [[5.779, 0.0, 0.0], [0.0, 5.779, 0.0], [0.0, 0.0, 8.173]], "positions": [[1.300275, 1.589225, -0.204319], [4.189775, 1.300275, 0.204319], [1.589225, 4.478725, -0.204319], [4.478725, 4.189775, 0.204319], [0.288959, 0.0, 2.04325], [2.600541, 2.8895, 2.04325], [1.300275, 1.589225, 4.290819], [4.189775, 1.300275, 3.882181], [1.589225, 4.478725, 4.290819], [4.478725, 4.189775, 3.882181], [-0.288959, 0.0, 6.12975], [3.178459, 2.8895, 6.12975], [0.0, 0.0, 0.0], [2.8895, 2.8895, 0.0], [0.0, 0.0, 4.0865], [2.8895, 2.8895, 4.0865], [2.8895, 0.0, 2.04325], [0.0, 2.8895, 2.04325], [2.8895, 0.0, 6.12975], [0.0, 2.8895, 6.12975]]}, "structure_after_relaxing_A": {"symbols": ["O", "O", "O", "O", "O", "O", "O", "O", "O", "O", "O", "O", "Hf", "Hf", "Hf", "Ti", "Ba", "Sr", "Ba", "Sr"], "cell": [[5.779, 0.0, 0.0], [0.0, 5.779, 0.0], [0.008372, -0.00756, 8.206713]], "positions": [[1.229965, 1.663876, 8.052448], [4.138699, 1.252814, -0.024159], [1.648672, 4.518626, 8.230872], [4.557406, 4.107564, 0.154265], [0.072716, 0.152603, 2.061083], [2.791012, 2.794884, 2.117905], [1.489095, 1.474663, 4.231611], [4.349553, 1.52604, 4.125533], [1.437819, 4.2454, 4.08118], [4.298277, 4.296778, 3.975102], [5.714656, -0.160163, 6.14563], [2.99636, 2.976556, 6.088808], [0.0, 0.0, -0.0], [2.8895, 2.8895, -0.0], [0.004186, -0.00378, 4.103356], [2.893686, 2.88572, 4.103356], [2.90546, -0.01275, 2.102595], [0.028923, 2.861145, 2.119567], [2.881912, 0.00519, 6.104118], [-0.020551, 2.910295, 6.087145]]}}, {"material": "KNbO₃", "is_an_ordered_model_of_an_alloy": false, "strains_along_the_cell_vectors_in_the_plane_percent": [2.25, 2.25], "principal_strains_in_the_plane_percent": [2.25, 2.25], "strain_along_the_growth_percent": -0.8, "mean_bonds_A": {"Nb–O": 2.023}, "mean_B_O_B_angles_degrees": {"in the plane": 180.0, "across the plane": 180.0}, "electronic_permittivity_r2scan": 5.87, "share_of_exact_exchange": 0.17, "orbitals_of_the_edges_r2scan": {"valence": {"O 2p": 1.0}, "conduction": {"Nb 4d": 1.0}}, "gap_eV": {"r²SCAN": 1.806, "HSE06": 2.671, "dielectric-dependent hybrid": 2.752, "that hybrid with spin–orbit coupling": 2.717}, "structure_before_relaxing_A": {"symbols": ["O", "O", "O", "O", "O", "O", "O", "O", "O", "O", "O", "O", "Nb", "Nb", "Nb", "Nb", "K", "K", "K", "K"], "cell": [[5.779, 0.0, 0.0], [0.0, 5.779, 0.0], [0.0, 0.0, 7.886152]], "positions": [[1.300275, 1.589225, -0.197182], [4.189775, 1.300275, 0.197182], [1.589225, 4.478725, -0.197182], [4.478725, 4.189775, 0.197182], [0.288909, 0.0, 1.971538], [2.600591, 2.8895, 1.971538], [1.300275, 1.589225, 4.140258], [4.189775, 1.300275, 3.745894], [1.589225, 4.478725, 4.140258], [4.478725, 4.189775, 3.745894], [-0.288909, 0.0, 5.914614], [3.178409, 2.8895, 5.914614], [0.0, 0.0, 0.0], [2.8895, 2.8895, 0.0], [0.0, 0.0, 3.943076], [2.8895, 2.8895, 3.943076], [2.8895, 0.0, 1.971538], [0.0, 2.8895, 1.971538], [2.8895, 0.0, 5.914614], [0.0, 2.8895, 5.914614]]}, "structure_after_relaxing_A": {"symbols": ["O", "O", "O", "O", "O", "O", "O", "O", "O", "O", "O", "O", "Nb", "Nb", "Nb", "Nb", "K", "K", "K", "K"], "cell": [[5.779, 0.0, 0.0], [0.0, 5.779, 0.0], [0.0, 0.0, 7.92797]], "positions": [[1.444754, 1.444745, 7.927934], [4.334254, 1.444755, 3.6e-05], [1.444746, 4.334245, 7.927934], [4.334246, 4.334255, 3.6e-05], [5.1e-05, -1.4e-05, 1.981993], [2.889449, 2.889486, 1.981993], [1.444754, 1.444745, 3.964021], [4.334254, 1.444755, 3.963949], [1.444746, 4.334245, 3.964021], [4.334246, 4.334255, 3.963949], [5.778949, 1.4e-05, 5.945978], [2.889551, 2.889514, 5.945978], [-0.0, 0.0, 0.0], [2.8895, 2.8895, 0.0], [-0.0, 0.0, 3.963985], [2.8895, 2.8895, 3.963985], [2.889505, -9e-06, 1.981993], [-5e-06, 2.889491, 1.981993], [2.889495, 9e-06, 5.945978], [5e-06, 2.889509, 5.945978]]}}], "superlattice": {"thicknesses_A": {"Ba₀.₅Sr₀.₅Hf₀.₇₅Ti₀.₂₅O₃": 22.6, "KNbO₃": 25.8}, "atoms_held": [1, 3, 6, 8, 11, 14, 17, 20, 23, 26, 29, 31, 34, 36, 39, 42, 45, 48, 51, 53, 56, 59, 63, 66, 70, 73, 76, 79, 82, 85, 89, 92, 95, 98, 102, 105, 108, 111, 115, 118], "structure_before_relaxing_A": {"symbols": ["O", "O", "O", "O", "O", "O", "O", "O", "O", "O", "O", "O", "O", "O", "O", "O", "O", "O", "O", "O", "O", "O", "O", "O", "O", "O", "O", "O", "O", "O", "O", "O", "O", "Hf", "Hf", "Hf", "Hf", "Hf", "Hf", "Hf", "Hf", "Ti", "Ti", "Ti", "Ba", "Ba", "Ba", "Sr", "Sr", "Sr", "Ba", "Ba", "Sr", "Sr", "Sr", "O", "O", "O", "O", "O", "O", "O", "O", "O", "O", "O", "O", "O", "O", "O", "O", "O", "O", "O", "O", "O", "O", "O", "O", "O", "O", "O", "O", "O", "O", "O", "O", "O", "O", "O", "O", "O", "O", "O", "Nb", "Nb", "Nb", "Nb", "Nb", "Nb", "Nb", "Nb", "Nb", "Nb", "Nb", "Nb", "Nb", "K", "K", "K", "K", "K", "K", "K", "K", "K", "K", "K", "K", "K"], "cell": [[5.779, 0.0, 0.0], [0.0, 5.779, 0.0], [0.023023, -0.02079, 48.334363]], "positions": [[1.244616, 1.650646, 48.180098], [1.229965, 1.663876, 8.052448], [1.238337, 1.656316, 16.259161], [4.147071, 1.245254, 8.182554], [4.155443, 1.237694, 16.389267], [1.6403, 4.526186, 0.024159], [1.648672, 4.518626, 8.230872], [1.657044, 4.511066, 16.437585], [4.565778, 4.100004, 8.360978], [4.57415, 4.092444, 16.567691], [0.072716, 0.152603, 2.061083], [0.081088, 0.145043, 10.267796], [0.08946, 0.137483, 18.474509], [2.791012, 2.794884, 2.117905], [2.799384, 2.787324, 10.324618], [2.807756, 2.779764, 18.531331], [1.489095, 1.474663, 4.231611], [1.497467, 1.467103, 12.438324], [1.505839, 1.459543, 20.645037], [4.349553, 1.52604, 4.125533], [4.357925, 1.51848, 12.332246], [4.366297, 1.51092, 20.538959], [1.437819, 4.2454, 4.08118], [1.446191, 4.23784, 12.287893], [1.454563, 4.23028, 20.494606], [4.298277, 4.296778, 3.975102], [4.306649, 4.289218, 12.181815], [4.315021, 4.281658, 20.388528], [5.714656, 5.618837, 6.14563], [5.723028, 5.611277, 14.352343], [2.99636, 2.976556, 6.088808], [3.004732, 2.968996, 14.295521], [3.013104, 2.961436, 22.502234], [0.0, -0.0, 0.0], [0.008372, 5.77144, 8.206713], [0.016744, 5.76388, 16.413426], [2.897872, 2.88194, 8.206713], [2.906244, 2.87438, 16.413426], [0.004186, 5.77522, 4.103356], [0.012558, 5.76766, 12.310069], [0.02093, 5.7601, 20.516782], [2.893686, 2.88572, 4.103356], [2.902058, 2.87816, 12.310069], [2.91043, 2.8706, 20.516782], [2.90546, 5.76625, 2.102595], [2.913832, 5.75869, 10.309308], [2.922204, 5.75113, 18.516021], [0.028923, 2.861145, 2.119567], [0.037295, 2.853585, 10.32628], [0.045667, 2.846025, 18.532993], [2.881912, 0.00519, 6.104118], [2.890284, -0.00237, 14.310831], [5.758449, 2.910295, 6.087145], [5.766821, 2.902735, 14.293858], [5.775193, 2.895175, 22.500571], [1.467777, 1.423955, 24.550417], [1.467777, 1.423955, 32.478387], [1.467777, 1.423955, 40.406357], [4.357277, 1.423965, 24.550489], [4.357277, 1.423965, 32.478459], [4.357277, 1.423965, 40.406429], [4.334254, 1.444755, 3.6e-05], [1.467769, 4.313455, 24.550417], [1.467769, 4.313455, 32.478387], [1.467769, 4.313455, 40.406357], [4.357269, 4.313465, 24.550489], [4.357269, 4.313465, 32.478459], [4.357269, 4.313465, 40.406429], [4.334246, 4.334255, 3.6e-05], [0.023074, 5.758196, 26.532446], [0.023074, 5.758196, 34.460416], [0.023074, 5.758196, 42.388386], [2.912472, 2.868696, 26.532446], [2.912472, 2.868696, 34.460416], [2.912472, 2.868696, 42.388386], [1.467777, 1.423955, 28.514474], [1.467777, 1.423955, 36.442444], [1.467777, 1.423955, 44.370414], [4.357277, 1.423965, 28.514402], [4.357277, 1.423965, 36.442372], [4.357277, 1.423965, 44.370342], [1.467769, 4.313455, 28.514474], [1.467769, 4.313455, 36.442444], [1.467769, 4.313455, 44.370414], [4.357269, 4.313465, 28.514402], [4.357269, 4.313465, 36.442372], [4.357269, 4.313465, 44.370342], [0.022972, 5.758224, 22.568461], [0.022972, 5.758224, 30.496431], [0.022972, 5.758224, 38.424401], [0.022972, 5.758224, 46.352371], [2.912574, 2.868724, 30.496431], [2.912574, 2.868724, 38.424401], [2.912574, 2.868724, 46.352371], [0.023023, 5.75821, 24.550453], [0.023023, 5.75821, 32.478423], [0.023023, 5.75821, 40.406393], [2.912523, 2.86871, 24.550453], [2.912523, 2.86871, 32.478423], [2.912523, 2.86871, 40.406393], [2.8895, 2.8895, -0.0], [0.023023, 5.75821, 28.514438], [0.023023, 5.75821, 36.442408], [0.023023, 5.75821, 44.370378], [2.912523, 2.86871, 28.514438], [2.912523, 2.86871, 36.442408], [2.912523, 2.86871, 44.370378], [2.912528, 5.758201, 26.532446], [2.912528, 5.758201, 34.460416], [2.912528, 5.758201, 42.388386], [0.023018, 2.868701, 26.532446], [0.023018, 2.868701, 34.460416], [0.023018, 2.868701, 42.388386], [2.912518, 5.758219, 22.568461], [2.912518, 5.758219, 30.496431], [2.912518, 5.758219, 38.424401], [2.912518, 5.758219, 46.352371], [0.023028, 2.868719, 30.496431], [0.023028, 2.868719, 38.424401], [0.023028, 2.868719, 46.352371]]}, "structure_after_relaxing_A": {"symbols": ["O", "O", "O", "O", "O", "O", "O", "O", "O", "O", "O", "O", "O", "O", "O", "O", "O", "O", "O", "O", "O", "O", "O", "O", "O", "O", "O", "O", "O", "O", "O", "O", "O", "Hf", "Hf", "Hf", "Hf", "Hf", "Hf", "Hf", "Hf", "Ti", "Ti", "Ti", "Ba", "Ba", "Ba", "Sr", "Sr", "Sr", "Ba", "Ba", "Sr", "Sr", "Sr", "O", "O", "O", "O", "O", "O", "O", "O", "O", "O", "O", "O", "O", "O", "O", "O", "O", "O", "O", "O", "O", "O", "O", "O", "O", "O", "O", "O", "O", "O", "O", "O", "O", "O", "O", "O", "O", "O", "O", "Nb", "Nb", "Nb", "Nb", "Nb", "Nb", "Nb", "Nb", "Nb", "Nb", "Nb", "Nb", "Nb", "K", "K", "K", "K", "K", "K", "K", "K", "K", "K", "K", "K", "K"], "cell": [[5.779, 0.0, 0.0], [0.0, 5.779, 0.0], [0.023023, -0.02079, 48.334363]], "positions": [[1.50044, 1.463382, 48.434651], [1.229965, 1.663876, 8.052448], [1.234799, 1.656783, 16.27476], [4.147071, 1.245254, 8.182554], [4.15092, 1.23273, 16.409863], [1.472121, 4.283337, 0.148554], [1.648672, 4.518626, 8.230872], [1.664778, 4.514795, 16.439051], [4.565778, 4.100004, 8.360978], [4.576714, 4.08376, 16.554156], [0.034725, 0.072554, 2.068108], [0.081088, 0.145043, 10.267796], [0.082901, 0.10117, 18.49447], [2.857672, 2.83877, 2.105879], [2.799384, 2.787324, 10.324618], [2.843031, 2.808155, 18.542367], [1.480422, 1.480598, 4.193728], [1.497467, 1.467103, 12.438324], [1.493723, 1.499324, 20.585071], [4.340248, 1.510234, 4.124562], [4.357925, 1.51848, 12.332246], [4.373675, 1.514632, 20.529148], [1.451786, 4.246381, 4.085491], [1.446191, 4.23784, 12.287893], [1.46669, 4.22465, 20.50992], [4.304588, 4.281109, 4.018121], [4.306649, 4.289218, 12.181815], [4.359992, 4.256952, 20.456046], [5.726684, 5.624871, 6.147148], [5.723028, 5.611277, 14.352343], [2.984185, 2.962221, 6.087674], [3.004732, 2.968996, 14.295521], [2.990825, 2.89656, 22.574847], [0.001752, -0.026818, 0.008974], [0.008372, 5.77144, 8.206713], [0.016092, 5.757604, 16.428611], [2.897872, 2.88194, 8.206713], [2.903075, 2.873977, 16.403949], [0.000951, 5.777727, 4.102647], [0.012558, 5.76766, 12.310069], [-0.011065, 5.75184, 20.54456], [2.898866, 2.89961, 4.114053], [2.902058, 2.87816, 12.310069], [2.836371, 2.845129, 20.473701], [2.891523, 5.768776, 2.093918], [2.913832, 5.75869, 10.309308], [2.91554, 5.737183, 18.564458], [0.005673, 2.864862, 2.093649], [0.037295, 2.853585, 10.32628], [-0.013288, 2.836483, 18.561701], [2.880324, 0.011113, 6.10011], [2.890284, -0.00237, 14.310831], [5.763021, 2.913589, 6.079915], [5.766821, 2.902735, 14.293858], [5.645812, 2.871503, 22.436671], [1.466641, 1.468863, 24.475638], [1.467777, 1.423955, 32.478387], [1.445202, 1.384463, 40.405959], [4.40594, 1.424449, 24.49745], [4.357277, 1.423965, 32.478459], [4.380942, 1.384507, 40.407167], [4.308276, 1.483247, 0.131333], [1.47183, 4.279395, 24.502213], [1.467769, 4.313455, 32.478387], [1.495156, 4.270247, 40.411124], [4.406147, 4.312202, 24.522732], [4.357269, 4.313465, 32.478459], [4.331207, 4.269762, 40.411837], [4.320909, 4.277107, 0.177589], [0.022459, 5.766724, 26.519411], [0.023074, 5.758196, 34.460416], [0.025657, 5.760894, 42.382057], [2.899559, 2.861347, 26.51835], [2.912472, 2.868696, 34.460416], [2.911789, 2.857194, 42.397832], [1.428654, 1.394856, 28.512111], [1.467777, 1.423955, 36.442444], [1.503447, 1.454972, 44.382402], [4.32126, 1.44892, 28.504497], [4.357277, 1.423965, 36.442372], [4.325653, 1.454041, 44.375804], [1.427939, 4.343787, 28.506829], [1.467769, 4.313455, 36.442444], [1.447812, 4.33139, 44.372092], [4.320438, 4.288476, 28.499463], [4.357269, 4.313465, 36.442372], [4.37983, 4.330689, 44.366052], [0.041398, 5.726948, 22.60719], [-0.004202, 5.757207, 30.493774], [0.022972, 5.758224, 38.424401], [0.016241, 5.788826, 46.300593], [2.890476, 2.869747, 30.495149], [2.912574, 2.868724, 38.424401], [2.924588, 2.894548, 46.399184], [-0.155992, 5.756857, 24.551002], [0.023023, 5.75821, 32.478423], [0.023998, 5.942069, 40.412802], [2.72952, 2.873018, 24.479853], [2.912523, 2.86871, 32.478423], [2.913333, 3.047725, 40.405827], [2.888097, 2.860127, 0.031689], [0.208665, 5.759453, 28.52015], [0.023023, 5.75821, 36.442408], [0.023542, 5.552245, 44.375951], [3.100503, 2.868324, 28.486551], [2.912523, 2.86871, 36.442408], [2.914973, 2.676976, 44.365409], [2.907909, 5.760035, 26.518823], [2.912528, 5.758201, 34.460416], [2.913282, 5.751484, 42.38764], [0.034343, 2.868619, 26.533407], [0.023018, 2.868701, 34.460416], [0.024907, 2.859452, 42.388453], [2.850446, 5.754136, 22.492622], [2.961692, 5.757866, 30.515706], [2.912518, 5.758219, 38.424401], [2.913474, 5.691287, 46.356888], [0.069045, 2.869245, 30.516488], [0.023028, 2.868719, 38.424401], [0.024963, 2.797123, 46.366059]]}}, "run_times": ["r²SCAN relaxation of a strained layer in the DFT code, 4 runs (20 atoms): 17 to 85 s each on 16 vCPUs (AMD EPYC, Intel Xeon).", "r²SCAN bands and permittivity of a strained layer in the DFT code, 2 runs (20 atoms): 106 to 286 s each on 16 vCPUs (Intel Xeon).", "r²SCAN, HSE06, dielectric-dependent hybrid and spin–orbit levels of a strained layer in the DFT code, 2 runs (20 atoms): 57 to 204 s each on 16 vCPUs (AMD EPYC).", "r²SCAN relaxation of the superlattice (120 atoms): 557 s on 16 vCPUs (Intel Xeon)."]}